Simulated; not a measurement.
{"material": "amorphous C₆₅B₂₈H₇ at 1.862 g/cm³", "nominal_atomic_percent": {"B": 28.0, "C": 65.0, "H": 7.0}, "how_its_cells_were_made": "Learned potentials (NEPs) cooled 6 melts of about 105 atoms (starting temperature 3800 to 4000 K) at 8.3 to 140 K/ps, at the stated density. Of several coolings of each, the amorphous one of lowest energy was annealed by the learned potential PET-MAD. The amorphous ones were 4 from NEP89. VASP, in r²SCAN+rVV10 without spin, then relaxed each glass's atoms at 0 K. Springs hindered gas molecules from forming while it was hot. The density is an input. So fast a quench leaves far more dangling bonds than a real film has, and the composition may really crystallise or unmix.", "cell": "Number 2 of 4. One cell's values scatter about the glass's.", "atoms_in_the_cell": {"B": 29, "C": 67, "H": 7}, "structure": {"method": "A learned potential's quench, last relaxed in r²SCAN+rVV10 by our DFT code.", "cubic_cell_side_angstrom": 10.012, "positions_angstrom": {"B": [[6.7, 2.5, 7.68], [6.91, 7.19, 5.15], [5.81, 1.98, 3.03], [0.92, 1.17, 7.65], [9.56, 1.37, 3.69], [9.05, 4.42, 8.03], [6.74, 6.37, 2.35], [1.44, 5.98, 7.52], [4.3, 7.04, 2.07], [6.22, 3.65, 5.54], [9.29, 0.43, 0.81], [2.65, 4.17, 9.5], [0.66, 5.04, 8.95], [4.4, 4.15, 7.42], [4.42, 2.16, 9.03], [2.14, 6.38, 4.99], [4.12, 9.73, 3.86], [6.79, 0.88, 9.49], [1.66, 0.63, 3.82], [7.92, 5.48, 0.22], [4.24, 1.18, 0.97], [0.62, 6.98, 2.89], [9.29, 9.39, 7.15], [4.97, 0.35, 8.47], [6.13, 1.51, 4.9], [9.5, 7.45, 5.09], [9.1, 6.73, 7.3], [5.29, 4.36, 9.34], [2.07, 8.66, 7.31]], "C": [[5.61, 9.27, 7.6], [2.47, 7.16, 7.64], [8.01, 0.35, 7.27], [1.81, 7.15, 1.96], [5.57, 7.15, 2.94], [6.8, 9.55, 6.58], [5.85, 7.83, 4.15], [9.68, 1.73, 5.21], [4.92, 3.76, 4.56], [8.09, 1.05, 1.61], [7.38, 8.12, 6.42], [0.55, 2.53, 8.33], [8.47, 2.24, 5.75], [9.27, 5.96, 0.89], [0.62, 0.39, 1.49], [6.63, 5.62, 1.03], [5.94, 3.92, 7.05], [3.87, 1.3, 3.86], [0.02, 5.53, 7.49], [2.99, 7.73, 2.44], [0.51, 0.27, 2.95], [8.14, 6.57, 2.99], [9.32, 6.44, 2.24], [7.33, 2.67, 4.98], [6.87, 7.36, 7.59], [8.29, 1.62, 2.88], [4.82, 2.2, 4.37], [1.76, 6.17, 0.92], [5.43, 9.18, 4.43], [9.18, 0.07, 9.35], [2.96, 8.6, 3.6], [4.16, 5.87, 1.01], [1.25, 3.62, 9.03], [0.2, 9.79, 8.35], [6.8, 1.09, 0.99], [7.78, 6.42, 7.99], [3.61, 5.06, 6.42], [0.53, 5.8, 0.3], [8.17, 2.02, 7.2], [5.81, 1.7, 8.57], [2.71, 6.19, 6.47], [5.61, 1.42, 1.65], [2.93, 5.3, 4.19], [5.37, 5.28, 0.52], [2.92, 1.19, 1.69], [6.47, 4.39, 8.32], [1.67, 9.79, 8.41], [3.78, 4.63, 5.03], [0.89, 7.24, 4.41], [7.75, 5.07, 8.66], [8.22, 6.95, 4.32], [1.6, 0.32, 5.33], [6.15, 0.02, 5.31], [1.97, 9.08, 5.82], [5.68, 7.98, 8.06], [3.81, 0.68, 9.47], [2.68, 1.64, 3.11], [9.27, 2.87, 7.94], [0.73, 1.16, 6.07], [1.87, 0.65, 0.89], [2.1, 8.2, 4.65], [7.21, 2.24, 3.57], [2.91, 5.45, 0.48], [8.96, 8.06, 6.42], [3.96, 3.63, 8.84], [7.96, 0.27, 8.77], [2.38, 0.34, 9.54]], "H": [[6.38, 6.12, 5.47], [3.11, 7.0, 8.51], [9.88, 9.43, 3.23], [2.89, 5.06, 3.14], [5.22, 4.22, 3.61], [5.05, 7.59, 8.86], [2.34, 2.68, 3.18]]}}, "density": {"method": "It's an input.", "g_per_cm3": 1.86}, "pressure": {"method": "The static pressure at that density, in r²SCAN+rVV10 by our DFT code.", "known_error": "It was within 1.5 GPa of VASP's in 19 films. It depends on the quench, and isn't a prediction of a deposited film's stress.", "gpa": -1.1}, "thermal_conductivity": {"method": "Calculated by the harmonic theory of Allen and Feldman, in r²SCAN+rVV10 without spin, by our plane-wave PAW DFT code. That relaxed the cell's atoms again at its volume, to 0.003 eV/Å, and found its force constants by perturbation theory, at 500 eV and the k-point (¼, ¼, ¼). They were interpolated to 4×4×4 wavevectors. The long-ranged forces of the Born charges are left out in this cell, where the filled and empty levels at that k-point, which may be a defect's, lie within 0.5 eV, and the levels there are smeared by 0.05 eV. A mode's diffusivity sums its couplings to the others by the heat flux, and we gave that sum's delta function a Gaussian's standard deviation of 2.5 meV, which is four spacings of the lower half of the modes. The modes have Bose–Einstein statistics, and the structure is frozen at every temperature. Anharmonicity, the long free paths of sound waves, any electrons' heat and a film's interfaces are left out.", "known_error": "It failed its check, and can read far too low. For 17 films of silicon nitride, silicon and carbon at room temperature, it gave a median 0.7 of the measured value, and 0.4 to 1.0 for eight in ten. It told them apart no better than one constant does. Hydrogenated silicon came out at a third of the measured value, and a bulk diamond-like carbon at under a tenth. Three carbon films read 0.8 to 1.5 at room temperature, and 0.4 to 0.9 at 100 K.", "cautions": ["Some of these results are doubtful; see the notes after them."], "at_300_k_w_per_m_k": 1.57, "along_x_y_and_z_at_300_k_w_per_m_k": [2.04, 0.971, 1.69], "by_temperature_w_per_m_k": {"100 K": 0.418, "150 K": 0.741, "200 K": 1.06, "250 K": 1.33, "300 K": 1.57, "400 K": 1.91, "500 K": 2.13, "600 K": 2.28}, "notes_on_the_results": {"cautions": ["In this cell, halving or doubling the Gaussian changes the value at 100 K by 10%."]}}, "notes_on_the_results": {"remarks": ["2 of the 6 melts ended with crystallites or stacked layers, and are left out."]}, "run_times": ["r²SCAN+rVV10 relaxation, perturbation theory and Allen–Feldman sums in our DFT code (103 atoms): 320 s on 16 vCPUs (AMD EPYC)."]}